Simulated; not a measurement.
{"formula": "Ir2AgSn4", "space_group": "R-3m", "property": "orbital make-up of the electronic states", "method": {"name": "r²SCAN, with Löwdin's projections of the states", "program": "our DFT code", "known_error": "In our tests on 61 crystals, our DFT code and VASP agreed within 0.05 eV on a centre and 1 point on a share nine times in ten, but another choice of orbitals often changes a share by 10 to 60% of itself, and typically moves a centre by 0.1 eV, or by 0.3 for an early metal's d and 0.7 for a metal's p."}, "notes": ["Our DFT code projects the states on free atoms' orbitals, made orthogonal by Löwdin's method, and our own script averages over energy, so counts and shares are approximate.", "A shell's centre is the mean energy of the middle 80% of its filled states, over all its element's atoms, and its marks are the means around their 10% and 90% points. Its count includes its share of the bonds, so a formally empty shell has one too.", "Energies are from the Fermi level, and states are counted down to −12 eV, or −17 for Sn 5s and Sn 5p. A shell may have gaps between its marks, so its centre is a mean and needn't be a level. Weight in a distant band can pull a mark far out, and the centre too.", "Densities of states are of both spins, and are converged to about 5%, except beside narrow peaks and in dips. Those at the Fermi level are averaged over about 0.1 eV, so beside a steep edge they take in its tail.", "The rest of the states lies in shells that aren't named, such as most elements' outer s, or in no orbital, as between the atoms. Most metals' empty p shells aren't projected on, so their neighbours' counts and shares take in part of that weight.", "These states are calculated without spin–orbit coupling, which would split Ir 5d and Sn 5p."], "values": {"filled_shells": {"Ir 5d": {"electrons_per_atom": 8.2, "centre_eV": -2.74, "lower_mark_eV": -5.2, "upper_mark_eV": -1.2}, "Ag 4d": {"electrons_per_atom": 9.8, "centre_eV": -5.0, "lower_mark_eV": -5.7, "upper_mark_eV": -3.6}, "Sn 5s": {"electrons_per_atom": 1.4, "centre_eV": -7.62, "lower_mark_eV": -10.2, "upper_mark_eV": -2.7}, "Sn 5p": {"electrons_per_atom": 2.5, "centre_eV": -3.56, "lower_mark_eV": -7.7, "upper_mark_eV": -0.6}}, "states_at_the_fermi_level_per_eV_per_atom": 0.4, "mean_states_per_eV_per_atom_in_ranges_from_the_fermi_level": {"−1.5 to 0 eV": 0.5, "−0.3 to 0 eV": 0.42, "0 to 0.3 eV": 0.37, "0 to 1.5 eV": 0.34}, "shares_at_the_fermi_level_percent": {"Sn 5p": 52, "Ir 5d": 29, "Sn 5s": 10, "Ag 4d": 2, "the rest": 8}, "states_at_the_fermi_level_per_eV_per_atom_of_its_element": {"Ir 5d": 0.4, "Ag 4d": 0.062, "Sn 5s": 0.069, "Sn 5p": 0.36}}, "structure": {"cell": {"a": 4.31, "c": 28.085}, "sites": [["Ir", "6c", 0, 0, 0.0992], ["Ag", "3a", 0, 0, 0], ["Sn", "6c", 0, 0, 0.1986], ["Sn", "6c", 0, 0, 0.3912]], "relaxed_in": "r²SCAN", "starting_structure": "a calculated one from the Alexandria database"}, "ground_state": {"method": "r²SCAN", "program": "our DFT code", "energy_above_hull_meV_per_atom": 67, "magnetic_order": "none"}, "notes_on_the_results": {"notes": ["Within 1.5 eV of the Fermi level the density of states, per eV and atom and averaged over about 0.1 eV, is highest (0.59) at −0.70 eV. Within 1.5 eV of the Fermi level it is lowest (0.25) at the upper end of that range."]}, "run_times": {"this_property": ["Our DFT code, r²SCAN single point with density of states (7 atoms, 10×10×10 k-mesh, 18×18×18 k-mesh for the density of states): 70 s on 16 vCPUs (Intel Xeon)."]}}